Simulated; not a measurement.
{"series": "The ions of ZrCl₃₋ₙ(NH2)ₙ, in the gas", "what_changes": "the number of Cl ligands that NH2 replaces, n", "about": "These values are gathered from the members' own records, and the series may have further members that aren't given here. A pair of members is compared in the methods that have both. The methods disagree on it if two put it in opposite orders, each by more than any stated margin, and it's otherwise too close to tell if one is within that margin. Signs are counted likewise. A percentage is null where the mean size is within the margin. Agreement between methods doesn't show that they're right.", "quantities": [{"quantity": "the vertical ionisation energy, in eV", "methods_and_checks": ["Single points in PySCF, in a triple-zeta basis with diffuse functions (quadruple zeta for CCSD(T)), on ωB97X-D3(BJ) structures, with a shared spin–orbit shift and, unless the value is vertical, zero-point energy. A member may never have been made. The check that follows covers only the members that are marked as within it. On 24 measured vertical ionisation energies of transition metals' compounds (d⁰ and d¹⁰ halides and oxides, metallocenes and two carbonyls), ωB97M-V is off by a mean of 0.22 eV (2.3%), which passes the limit of 5% that was set beforehand, as do its trends."], "members": [{"member": "ZrCl3", "note": "It's within the check.", "ωB97M-V": 8.09, "PBE0-D3(BJ)": 8.06, "r²SCAN-D4": 8.0, "B2GP-PLYP-D3(BJ)": 8.03, "CCSD(T)": 8.08}, {"member": "ZrCl2(NH2)", "ωB97M-V": 7.29, "PBE0-D3(BJ)": 7.28, "r²SCAN-D4": 7.24, "B2GP-PLYP-D3(BJ)": 7.25, "CCSD(T)": 7.29}, {"member": "ZrCl(NH2)2", "ωB97M-V": 6.52, "PBE0-D3(BJ)": 6.53, "r²SCAN-D4": 6.5, "B2GP-PLYP-D3(BJ)": 6.49, "CCSD(T)": 6.55}, {"member": "Zr(NH2)3", "ωB97M-V": 5.79, "PBE0-D3(BJ)": 5.81, "r²SCAN-D4": 5.8, "B2GP-PLYP-D3(BJ)": 5.77, "CCSD(T)": 5.85}], "agreement": {"margin": 0.05, "all methods": {"on_each_member's_sign": {"agree": 4, "disagree": 0}, "on_each_pair's_order": {"agree": 6, "disagree": 0}}, "PBE0-D3(BJ) against ωB97M-V": {"on_each_member's_sign": {"agree": 4, "disagree": 0}, "on_each_pair's_order": {"agree": 6, "disagree": 0}, "mean_difference": -0.0025, "mean_absolute_difference_as_percent_of_the_mean_size": 0.3, "mean_absolute_difference_in_changes_between_members_as_percent_of_their_mean_size": 2.2}, "r²SCAN-D4 against ωB97M-V": {"on_each_member's_sign": {"agree": 4, "disagree": 0}, "on_each_pair's_order": {"agree": 6, "disagree": 0}, "mean_difference": -0.0375, "mean_absolute_difference_as_percent_of_the_mean_size": 0.6, "mean_absolute_difference_in_changes_between_members_as_percent_of_their_mean_size": 4.3}, "B2GP-PLYP-D3(BJ) against ωB97M-V": {"on_each_member's_sign": {"agree": 4, "disagree": 0}, "on_each_pair's_order": {"agree": 6, "disagree": 0}, "mean_difference": -0.0375, "mean_absolute_difference_as_percent_of_the_mean_size": 0.5, "mean_absolute_difference_in_changes_between_members_as_percent_of_their_mean_size": 1.7}, "CCSD(T) against ωB97M-V": {"on_each_member's_sign": {"agree": 4, "disagree": 0}, "on_each_pair's_order": {"agree": 6, "disagree": 0}, "mean_difference": 0.02, "mean_absolute_difference_as_percent_of_the_mean_size": 0.4, "mean_absolute_difference_in_changes_between_members_as_percent_of_their_mean_size": 3.1}}}, {"quantity": "the adiabatic ionisation energy, in eV", "methods_and_checks": ["Single points in PySCF, in a triple-zeta basis with diffuse functions (quadruple zeta for CCSD(T)), on ωB97X-D3(BJ) structures, with a shared spin–orbit shift and, unless the value is vertical, zero-point energy. A member may never have been made. Each ion has the lowest form that any start reached. Other isomers weren't searched for, and may lie lower. The check that follows covers only the members that are marked as within it. On 23 measured adiabatic ionisation energies of transition metals' compounds (small oxides, carbonyls, Cp compounds and three monofluorides), ωB97M-V is off by a mean of 0.22 eV (2.9%), which passes the limit of 5% that was set beforehand, as do its trends."], "members": [{"member": "ZrCl3", "ωB97M-V": 7.89, "PBE0-D3(BJ)": 7.81, "r²SCAN-D4": 7.77, "B2GP-PLYP-D3(BJ)": 7.83, "CCSD(T)": 7.88}, {"member": "ZrCl2(NH2)", "ωB97M-V": 7.15, "PBE0-D3(BJ)": 7.11, "r²SCAN-D4": 7.09, "B2GP-PLYP-D3(BJ)": 7.11, "CCSD(T)": 7.17}, {"member": "ZrCl(NH2)2", "ωB97M-V": 6.42, "PBE0-D3(BJ)": 6.41, "r²SCAN-D4": 6.41, "B2GP-PLYP-D3(BJ)": 6.41, "CCSD(T)": 6.48}, {"member": "Zr(NH2)3", "ωB97M-V": 5.72, "PBE0-D3(BJ)": 5.72, "r²SCAN-D4": 5.75, "B2GP-PLYP-D3(BJ)": 5.74, "CCSD(T)": 5.82}], "agreement": {"margin": 0.05, "all methods": {"on_each_member's_sign": {"agree": 4, "disagree": 0}, "on_each_pair's_order": {"agree": 6, "disagree": 0}}, "PBE0-D3(BJ) against ωB97M-V": {"on_each_member's_sign": {"agree": 4, "disagree": 0}, "on_each_pair's_order": {"agree": 6, "disagree": 0}, "mean_difference": -0.0325, "mean_absolute_difference_as_percent_of_the_mean_size": 0.5, "mean_absolute_difference_in_changes_between_members_as_percent_of_their_mean_size": 3.7}, "r²SCAN-D4 against ωB97M-V": {"on_each_member's_sign": {"agree": 4, "disagree": 0}, "on_each_pair's_order": {"agree": 6, "disagree": 0}, "mean_difference": -0.04, "mean_absolute_difference_as_percent_of_the_mean_size": 0.8, "mean_absolute_difference_in_changes_between_members_as_percent_of_their_mean_size": 6.9}, "B2GP-PLYP-D3(BJ) against ωB97M-V": {"on_each_member's_sign": {"agree": 4, "disagree": 0}, "on_each_pair's_order": {"agree": 6, "disagree": 0}, "mean_difference": -0.0225, "mean_absolute_difference_as_percent_of_the_mean_size": 0.5, "mean_absolute_difference_in_changes_between_members_as_percent_of_their_mean_size": 3.7}, "CCSD(T) against ωB97M-V": {"on_each_member's_sign": {"agree": 4, "disagree": 0}, "on_each_pair's_order": {"agree": 6, "disagree": 0}, "mean_difference": 0.0425, "mean_absolute_difference_as_percent_of_the_mean_size": 0.7, "mean_absolute_difference_in_changes_between_members_as_percent_of_their_mean_size": 5.1}}}, {"quantity": "the adiabatic electron affinity, in eV", "methods_and_checks": ["Single points in PySCF, in a triple-zeta basis with diffuse functions (quadruple zeta for CCSD(T)), on ωB97X-D3(BJ) structures, with a shared spin–orbit shift and, unless the value is vertical, zero-point energy. A member may never have been made. Each ion has the lowest form that any start reached. Other isomers weren't searched for, and may lie lower. The check that follows covers only the members that are marked as within it. On 36 measured adiabatic electron affinities of transition metals' compounds (mostly oxides and carbonyls, with only two halides), ωB97M-V is off by a mean of 0.20 eV (9.8%), which passes the limit of 12% that was set beforehand, as do its trends."], "members": [{"member": "ZrCl3", "note": "The methods disagree on the spin of ZrCl3⁻: the triplet is lower in PBE0-D3(BJ), by up to 0.02 eV. The relaxed ZrCl3⁻ is taken as the singlet in every method. In the reference determinant of B2GP-PLYP-D3(BJ), ZrCl3⁻ is a mixture of spins (⟨S²⟩ is 0.62, against 0.00 for a pure singlet), which makes B2GP-PLYP-D3(BJ) less sure.", "ωB97M-V": 1.42, "PBE0-D3(BJ)": 1.29, "r²SCAN-D4": 1.28, "B2GP-PLYP-D3(BJ)": 1.3, "CCSD(T)": 1.45}, {"member": "ZrCl2(NH2)", "ωB97M-V": 0.92, "PBE0-D3(BJ)": 0.75, "r²SCAN-D4": 0.8, "B2GP-PLYP-D3(BJ)": 0.91, "CCSD(T)": 1.02}, {"member": "ZrCl(NH2)2", "ωB97M-V": 0.47, "PBE0-D3(BJ)": 0.35, "r²SCAN-D4": 0.3, "B2GP-PLYP-D3(BJ)": 0.53, "CCSD(T)": 0.64}, {"member": "Zr(NH2)3", "ωB97M-V": 0.08, "PBE0-D3(BJ)": 0.03, "r²SCAN-D4": -0.01, "B2GP-PLYP-D3(BJ)": 0.2, "CCSD(T)": 0.31}], "agreement": {"margin": 0.05, "all methods": {"on_each_member's_sign": {"agree": 3, "disagree": 0, "too_close_to_tell": 1}, "on_each_pair's_order": {"agree": 6, "disagree": 0}}, "PBE0-D3(BJ) against ωB97M-V": {"on_each_member's_sign": {"agree": 3, "disagree": 0, "too_close_to_tell": 1}, "on_each_pair's_order": {"agree": 6, "disagree": 0}, "mean_difference": -0.117, "mean_absolute_difference_as_percent_of_the_mean_size": 16.3, "mean_absolute_difference_in_changes_between_members_as_percent_of_their_mean_size": 8.3}, "r²SCAN-D4 against ωB97M-V": {"on_each_member's_sign": {"agree": 3, "disagree": 0, "too_close_to_tell": 1}, "on_each_pair's_order": {"agree": 6, "disagree": 0}, "mean_difference": -0.13, "mean_absolute_difference_as_percent_of_the_mean_size": 18.0, "mean_absolute_difference_in_changes_between_members_as_percent_of_their_mean_size": 5.8}, "B2GP-PLYP-D3(BJ) against ωB97M-V": {"on_each_member's_sign": {"agree": 4, "disagree": 0}, "on_each_pair's_order": {"agree": 6, "disagree": 0}, "mean_difference": 0.0125, "mean_absolute_difference_as_percent_of_the_mean_size": 10.7, "mean_absolute_difference_in_changes_between_members_as_percent_of_their_mean_size": 17.7}, "CCSD(T) against ωB97M-V": {"on_each_member's_sign": {"agree": 4, "disagree": 0}, "on_each_pair's_order": {"agree": 6, "disagree": 0}, "mean_difference": 0.133, "mean_absolute_difference_as_percent_of_the_mean_size": 18.3, "mean_absolute_difference_in_changes_between_members_as_percent_of_their_mean_size": 15.0}}}, {"quantity": "the peak of the total cross section for ionisation by electrons, in Å²", "methods_and_checks": ["The binary-encounter-Bethe (BEB) model, on PySCF's Hartree–Fock orbitals with its threshold moved to DFT's ionisation energy, or on G₀W₀'s levels from ωB97X-D3(BJ). Both have core potentials beyond Ne. On 1 measured peak cross section of a transition metal's compound, BEB on Hartree–Fock's levels is off by 0.30 Å² (2.0%), but that is too few to judge."], "members": [{"member": "ZrCl3", "BEB on Hartree–Fock's levels": 13.1, "BEB on G₀W₀'s levels": 14.7}, {"member": "ZrCl2(NH2)", "BEB on Hartree–Fock's levels": 13.0, "BEB on G₀W₀'s levels": 14.7}, {"member": "ZrCl(NH2)2", "BEB on Hartree–Fock's levels": 13.0, "BEB on G₀W₀'s levels": 14.7}, {"member": "Zr(NH2)3", "BEB on Hartree–Fock's levels": 13.0, "BEB on G₀W₀'s levels": 14.9}], "agreement": {"BEB on G₀W₀'s levels against BEB on Hartree–Fock's levels": {"on_each_member's_sign": {"agree": 4, "disagree": 0}, "on_each_pair's_order": {"agree": 0, "disagree": 1, "too_close_to_tell": 5}, "mean_difference": 1.72, "mean_absolute_difference_as_percent_of_the_mean_size": 13.2, "mean_absolute_difference_in_changes_between_members_as_percent_of_their_mean_size": 300.0}}}, {"quantity": "the mean static electronic polarisability, in Å³", "methods_and_checks": ["ωB97M-V without its VV10 term, in PySCF, with all electrons in x2c-TZVPPall and diffuse functions. The polarisability is the electronic part alone, from the dipole in small static fields. The check that follows covers only the members that are marked as within it. On 16 measured polarisabilities (of hydrides, halides, three metallocenes and OsO4), ωB97M-V is off by a mean of 0.31 Å³ (3.6%), which passes the limit of 6% that was set beforehand, as do its trends."], "members": [{"member": "ZrCl3", "ωB97M-V": 12.7}, {"member": "ZrCl2(NH2)", "ωB97M-V": 12.5}, {"member": "ZrCl(NH2)2", "ωB97M-V": 12.5}, {"member": "Zr(NH2)3", "ωB97M-V": 12.7}]}]}